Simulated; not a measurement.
{"formula": "MgRh4Zn7", "space_group": "P-1", "property": "relaxed structure and formation energy", "method": {"name": "r²SCAN", "program": "dft", "known_error": "On alloys and other crystals with few anions or none in our tests, it missed measured formation enthalpies by 0.05 eV per atom and volumes by 1.5% on average. Its competing phases and elements may have used any of our builds. Put on one zero, their energies agreed within 0.13 meV per atom in nine of ten, but about one magnetic run in fifty ended in another state."}, "notes": ["A learned potential took the relaxation's first steps, and DFT finished it. No distortion of lower symmetry was looked for, except any that an order of spins or orbitals brings, so the crystal may be unstable against one.", "The hull is built from a list of measured and predicted phases of these elements, in the same method. Most of those were relaxed by a learned potential and then loosely by DFT, which in a few left the potential's cell as it was.", "In our tests the cohesive energies of 22 transition metals missed by 0.4 eV per atom on average, and a compound carries its elements' errors in proportion.", "The states at the Fermi level are averaged over about 0.1 eV.", "A label such as Rh1 counts that element's sites, in the structure's order.", "The formation energy is relative to hcp Mg, fcc Rh and hcp Zn.", "Our list of phases has no other structure of this formula, so none was compared."], "structure": {"cell": {"a": 5.212, "b": 5.745, "c": 6.27, "alpha": 74.95, "beta": 80.86, "gamma": 67.96}, "sites": [["Mg", "1a", 0, 0, 0], ["Rh", "2i", 0.1821, 0.3417, 0.6925], ["Rh", "2i", 0.3875, 0.8156, 0.6835], ["Zn", "1d", 0.5, 0, 0], ["Zn", "2i", 0.1132, 0.1705, 0.3664], ["Zn", "2i", 0.2503, 0.4909, 0.0188], ["Zn", "2i", 0.3158, 0.6547, 0.3527]], "relaxed_in": "r²SCAN", "before_relaxation": {"source": "a calculated one from the Alexandria database", "space_group": "P-1", "cell": {"a": 5.281, "b": 5.848, "c": 6.335, "alpha": 74.86, "beta": 80.76, "gamma": 67.54}, "sites": [["Mg", "1a", 0, 0, 0], ["Rh", "2i", 0.182, 0.3406, 0.6932], ["Rh", "2i", 0.3878, 0.8156, 0.6844], ["Zn", "1d", 0.5, 0, 0], ["Zn", "2i", 0.1131, 0.1705, 0.3659], ["Zn", "2i", 0.2496, 0.4927, 0.018], ["Zn", "2i", 0.3157, 0.6546, 0.3532]]}}, "values": {"formation_energy_eV_per_atom": -0.332, "energy_above_hull_meV_per_atom": 104, "cohesive_energy_eV_per_atom": 3.15, "band_gap_eV": 0.0, "states_at_fermi_level_per_eV_per_atom": 0.31, "unenhanced_sommerfeld_coefficient_mJ_per_K2_per_mol_of_atoms": 0.72, "density_g_per_cm3": 8.85, "volume_Å3_per_atom": 13.97, "magnetic_order": "none", "dimensions_of_bonding": 3, "is_polar": false, "nearest_neighbours_Å": {"Rh–Zn": 2.53, "Mg–Zn": 2.61}, "neighbours": {"Mg": "8 Zn at 2.61 to 2.94 Å and 4 Rh at 2.71 Å [cuboctahedron]", "Rh1 and Rh2": "8 Zn at 2.53 to 2.71 Å, 1 Mg at 2.71 Å and 3 Rh at 2.82 to 3.10 Å", "Zn1": "2 Mg at 2.61 Å, 4 Rh (2 at 2.63 and 2 at 2.71 Å) and 6 Zn (2 at 2.65, 2 at 2.87 and 2 at 2.92 Å) [cuboctahedron]", "Zn2 and Zn4": "5 Rh at 2.59 to 2.65 Å, 6 Zn at 2.62 to 3.07 Å and 1 Mg at 2.82 to 2.94 Å", "Zn3": "4 Rh at 2.53 to 2.69 Å, 7 Zn (5 at 2.62 to 2.66 and 2 at 3.03 to 3.07 Å) and 1 Mg at 2.70 Å [cuboctahedron]"}, "lowest_mixture_of_other_formulas": [{"formula": "RhZn2", "space_group": "Cmcm", "share_of_atoms": 0.5, "formation_energy_eV_per_atom": -0.428, "structure_is_from": "Alexandria"}, {"formula": "MgRh3Zn4", "space_group": "P4/mmm", "share_of_atoms": 0.4, "formation_energy_eV_per_atom": -0.454, "structure_is_from": "Alexandria"}, {"formula": "Mg2RhZn3", "space_group": "R-3m", "share_of_atoms": 0.1, "formation_energy_eV_per_atom": -0.399, "structure_is_from": "Alexandria"}], "energy_above_that_mixture_meV_per_atom": 104}, "notes_on_the_results": {"notes": ["No lower state came from starting with parallel spins."]}, "run_times": {"relaxation_and_ground_state": ["The learned potential PET-MAD, first guess at the structure, which DFT may not use (12 atoms): 16 s on 4 vCPUs (AMD EPYC).", "r²SCAN single point (12 atoms, 60 k-points, spin-polarised): 33 s on 4 vCPUs (Intel Xeon).", "r²SCAN single point, 4 runs (12 atoms): from 11 s to 31 s (both of those: 210 k-points, spin-polarised, light settings) on 16 vCPUs, summing to 81 s.", "r²SCAN relaxation (12 atoms, 245 k-points, 6 steps): 17 s on 16 vCPUs (AMD EPYC).", "r²SCAN single point with band energies (12 atoms, 294 k-points, bands at 742 k-points): 15 s on 16 vCPUs (AMD EPYC).", "Together these used 33 vCPU-minutes."]}}